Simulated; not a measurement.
{"series": "Defects between the atoms in monoclinic HfO2, at a charge of +3, as scatterers of heat", "what_changes": "the guest", "about": "These values are gathered from the members' own records, and the series may have further members that aren't given here. A pair of members is compared in the methods that have both. The methods disagree on it if two put it in opposite orders, each by more than any stated margin, and it's otherwise too close to tell if one is within that margin. Signs are counted likewise. A percentage is null where the mean size is within the margin. Agreement between methods doesn't show that they're right.", "quantities": [{"quantity": "the thermal resistivity that 1e20 defects per cm³ add at 300 K, in m K/kW", "methods_and_checks": ["Each value is from VASP's force constants in that method, our T-matrix for one defect, and phono3py's Boltzmann equation, with our own sum over the three lowest branches. HSE06 and PBEsol take part of their force constants from r²SCAN, so the three aren't independent. Scattering by free carriers is left out, and for dopants that give them the measured added resistivity is typically four times r²SCAN's. For other impurities r²SCAN's is typically off by a factor of 1.6, either way. Both missed our pass mark of 1.5. Defects nearly always lower the conductivity, so the tally of signs says little here."], "members": [{"member": "P", "r²SCAN": 24.9, "HSE06": 26.1, "PBEsol": 24.9}, {"member": "Fe", "r²SCAN": 20.8, "HSE06": 20.3, "PBEsol": 20.9}, {"member": "As", "r²SCAN": 26.4, "HSE06": 27.2, "PBEsol": 27.4}], "agreement": {"all methods": {"on_each_member's_sign": {"agree": 3, "disagree": 0}, "on_each_pair's_order": {"agree": 3, "disagree": 0}}, "HSE06 against r²SCAN": {"on_each_member's_sign": {"agree": 3, "disagree": 0}, "on_each_pair's_order": {"agree": 3, "disagree": 0}, "mean_difference": 0.5, "mean_absolute_difference_as_percent_of_the_mean_size": 3.5, "mean_absolute_difference_in_changes_between_members_as_percent_of_their_mean_size": 30.4}, "PBEsol against r²SCAN": {"on_each_member's_sign": {"agree": 3, "disagree": 0}, "on_each_pair's_order": {"agree": 3, "disagree": 0}, "mean_difference": 0.367, "mean_absolute_difference_as_percent_of_the_mean_size": 1.5, "mean_absolute_difference_in_changes_between_members_as_percent_of_their_mean_size": 17.9}}}, {"quantity": "the fall in the conductivity, as a mean over directions, at 300 K with 1e20 defects per cm³, in per cent", "methods_and_checks": ["Each value is from VASP's force constants in that method, our T-matrix for one defect, and phono3py's Boltzmann equation, with our own sum over the three lowest branches. HSE06 and PBEsol take part of their force constants from r²SCAN, so the three aren't independent. Scattering by free carriers is left out, and for dopants that give them the measured added resistivity is typically four times r²SCAN's. For other impurities r²SCAN's is typically off by a factor of 1.6, either way. Both missed our pass mark of 1.5. Defects nearly always lower the conductivity, so the tally of signs says little here."], "members": [{"member": "P", "r²SCAN": 24.6, "HSE06": 25.4, "PBEsol": 24.8}, {"member": "Fe", "r²SCAN": 21.4, "HSE06": 20.9, "PBEsol": 21.7}, {"member": "As", "r²SCAN": 25.7, "HSE06": 26.2, "PBEsol": 26.6}], "agreement": {"margin": 1.0, "all methods": {"on_each_member's_sign": {"agree": 3, "disagree": 0}, "on_each_pair's_order": {"agree": 2, "disagree": 0, "too_close_to_tell": 1}}, "HSE06 against r²SCAN": {"on_each_member's_sign": {"agree": 3, "disagree": 0}, "on_each_pair's_order": {"agree": 2, "disagree": 0, "too_close_to_tell": 1}, "mean_difference": 0.267, "mean_absolute_difference_as_percent_of_the_mean_size": 2.5, "mean_absolute_difference_in_changes_between_members_as_percent_of_their_mean_size": 30.2}, "PBEsol against r²SCAN": {"on_each_member's_sign": {"agree": 3, "disagree": 0}, "on_each_pair's_order": {"agree": 3, "disagree": 0}, "mean_difference": 0.467, "mean_absolute_difference_as_percent_of_the_mean_size": 2.0, "mean_absolute_difference_in_changes_between_members_as_percent_of_their_mean_size": 16.3}}}]}